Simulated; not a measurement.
{"formula": "IrCuB", "space_group": "Fdd2", "property": "relaxed structure and formation energy", "method": {"name": "r²SCAN", "program": "our DFT code", "known_error": "On alloys and other crystals with few anions or none in our tests, it missed measured formation enthalpies by 0.05 eV per atom and volumes by 1.5% on average."}, "notes": ["A learned potential took the relaxation's first steps, and DFT finished it. No distortion of lower symmetry was looked for, except any that an order of spins or orbitals brings, so the crystal may be unstable against one.", "The values with spin–orbit coupling rest on a further run, with no atom moved. All the others leave it out. In our tests on six compounds, our DFT code and VASP differed by 0.01 eV per atom on average in the coupling's effect on the formation energy.", "The hull is built from a list of measured and predicted phases of these elements, in the same method. Most of those were relaxed by a learned potential and then loosely by DFT, which in a few left the potential's cell as it was.", "In our tests the cohesive energies of 22 transition metals missed by 0.4 eV per atom on average, and a compound carries its elements' errors in proportion.", "The states at the Fermi level are averaged over about 0.1 eV.", "The formation energy is relative to fcc Ir, fcc Cu and α-rhombohedral B.", "Our list of phases has no other structure of this formula, so none was compared."], "structure": {"cell": {"a": 8.679, "b": 9.938, "c": 6.507}, "sites": [["Ir", "16b", 0.0155, 0.1369, 0], ["Cu", "16b", 0.0853, 0.1144, 0.5874], ["B", "16b", 0.0594, 0.2323, 0.2733]], "relaxed_in": "r²SCAN", "before_relaxation": {"source": "a measured one from the Crystallography Open Database", "space_group": "Fdd2", "cell": {"a": 8.728, "b": 9.963, "c": 6.483}, "sites": [["Ir", "16b", 0.0147, 0.1365, 0], ["Cu", "16b", 0.0874, 0.1141, 0.5904], ["B", "16b", 0.057, 0.235, 0.272]]}}, "values": {"formation_energy_eV_per_atom": -0.214, "energy_above_hull_meV_per_atom": 0, "cohesive_energy_eV_per_atom": 5.95, "band_gap_eV": 0.0, "states_at_fermi_level_per_eV_per_atom": 0.16, "unenhanced_sommerfeld_coefficient_mJ_per_K2_per_mol_of_atoms": 0.38, "density_g_per_cm3": 12.62, "volume_Å3_per_atom": 11.69, "magnetic_order": "none", "formation_energy_with_spin_orbit_eV_per_atom": -0.199, "band_gap_with_spin_orbit_eV": 0.0, "states_at_fermi_level_with_spin_orbit_per_eV_per_atom": 0.17, "dimensions_of_bonding": 3, "is_polar": true, "nearest_neighbours_Å": {"Ir–B": 2.05, "Cu–B": 2.21}, "neighbours": {"Ir": "4 B at 2.05 to 2.17 Å, 5 Cu at 2.68 to 2.97 Å and 3 Ir (2 at 2.72 and 1 at 2.73 Å)", "Cu": "3 B (1 at 2.21, 1 at 2.32 and 1 at 2.37 Å), 5 Ir at 2.68 to 2.97 Å and 3 Cu (1 at 2.71 and 2 at 2.72 Å)", "B": "4 Ir at 2.05 to 2.17 Å and 3 Cu (1 at 2.21, 1 at 2.32 and 1 at 2.37 Å)"}, "lowest_mixture_of_other_formulas": [{"formula": "IrB", "space_group": "Cmcm", "share_of_atoms": 0.667, "formation_energy_eV_per_atom": -0.26, "structure_is_by_analogy": true}, {"formula": "Cu", "share_of_atoms": 0.333}], "energy_above_that_mixture_meV_per_atom": -40}, "measured": ["Measured at an unlisted temperature: a = 8.728 Å, b = 9.963 Å and c = 6.483 Å (Klünter et al., Journal of Alloys and Compounds, 1994; COD 1511084). The relaxed volume is 0.4% smaller. In the measured cell, the relaxed fractional coordinates put every atom within 0.04 Å of its measured place.", "Measured: volume 11.74 Å³/atom (diffraction)."], "notes_on_the_results": {"notes": ["The relaxed crystal is itself among the listed phases, one from the Materials Project, and the Materials Project or the COD lists a sample in its space group.", "No lower state came from starting with parallel spins.", "Its electrons could fill whole bands, but these overlap the next by at least 0.73 eV."]}, "run_times": {"relaxation_and_ground_state": ["Our DFT code, r²SCAN single point, 4 runs (12 atoms): from 13 s (256 k-points, light settings) to 2.5 min (256 k-points, spin-polarised, light settings) on 4 vCPUs, summing to 4.7 min.", "Our DFT code, r²SCAN single point (12 atoms, 9×9×9 k-mesh): 28 s on 16 vCPUs (AMD EPYC).", "Our DFT code, r²SCAN relaxation (12 atoms, 288 k-points, 7 steps): 30 s on 16 vCPUs (AMD EPYC).", "Our DFT code, r²SCAN single point with band energies, 2 runs (12 atoms, 288 k-points): 30 s (bands at 254 k-points) and 1.9 min (bands at 891 k-points) on 16 vCPUs.", "Our DFT code, r²SCAN single point with band energies, 2 runs (12 atoms, 288 k-points): 40 s (bands at 26 k-points) and 40 s (bands at 30 k-points) on 4 vCPUs (Intel Xeon).", "Our DFT code, r²SCAN single point with density of states (12 atoms, 189 k-points, 1,512-point k-mesh for the density of states): 27 s on 16 vCPUs (AMD EPYC).", "Our DFT code, r²SCAN+SOC single point with density of states (12 atoms, 189 k-points, 1,512-point k-mesh for the density of states): 3.7 min on 16 vCPUs (Intel Xeon).", "Together these used 2.4 vCPU-hours."]}}